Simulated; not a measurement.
{"formula": "Ba(ClO3)2·H2O", "space_group": "C2/c", "property": "Seebeck coefficient against doping and temperature", "of": {"carriers": "holes"}, "method": {"name": "Boltzmann equation at a constant relaxation time, on HSE06's bands with spin–orbit coupling, as our own script fitted them to its levels and r²SCAN's", "program": "The DFT code and BoltzTraP2 26.3.1", "known_error": "In our only tests with gaps over 1 eV in r²SCAN, on three oxides and TiCoSb, whose gaps reach 2.2 eV, it fell short of all 14 measured coefficients, typically by a third."}, "notes": ["BoltzTraP2 interpolated the bands from 203 k-points that symmetry leaves distinct, and misses further points near the edges by about 1 meV.", "Each mass is that of one parabolic band with as many holes and the same conductivity or Seebeck coefficient.", "While one sign of carrier conducts, the coefficient depends on how the relaxation time changes with energy, and not on its length. The second set of values has scattering in proportion to the density of states, which in doped crystals missed measurements by more, nearly always falling short, and sometimes had the wrong sign.", "Doping only moves the Fermi level in the static crystal's bands, which is crude at 10²¹ per cm³. Phonon drag and polarons are left out, and whether the crystal can be so doped or so heated isn't calculated.", "The remaining notes are on the crystal's structure and ground state.", "The gap in r²SCAN is typically 20 to 30% too narrow, by our tests."], "caution": "Some of these results are doubtful; see the notes after them.", "structure": {"cell": {"a": 12.572, "b": 7.858, "c": 8.922, "beta": 131.6}, "sites": [["Ba", "4e", 0, 0.1441, 0.25], ["H", "8f", 0.0419, 0.2715, 0.8651], ["Cl", "8f", 0.1953, 0.4755, 0.6928], ["O", "4e", 0, 0.8008, 0.25], ["O", "8f", 0.1153, 0.3605, 0.1191], ["O", "8f", 0.1523, 0.0174, 0.6364], ["O", "8f", 0.191, 0.4106, 0.5306]], "relaxed_in": "r²SCAN", "starting_structure": "a measured one from the Crystallography Open Database"}, "values": {"net_doping_per_cm3": [1e+18, 1e+19, 1e+20, 1e+21], "seebeck_coefficient_microvolt_per_K": {"300 K": [770, 571, 373, 176], "600 K": [822, 624, 425, 226], "900 K": [850, 651, 453, 254]}, "seebeck_coefficient_with_scattering_by_density_of_states_microvolt_per_K": {"300 K": [732, 534, 336, 142], "600 K": [812, 614, 416, 221], "900 K": [868, 670, 472, 277]}, "seebeck_coefficient_by_axis_microvolt_per_K": {"best conducting": {"300 K": [765, 567, 368, 170], "600 K": [815, 617, 418, 219], "900 K": [844, 645, 447, 247]}, "second": {"300 K": [780, 581, 383, 189], "600 K": [835, 636, 438, 239], "900 K": [857, 659, 460, 260]}, "third": {"300 K": [808, 610, 412, 218], "600 K": [863, 664, 466, 267], "900 K": [890, 692, 494, 294]}}, "conductivity_over_relaxation_time_1e18_per_ohm_m_s": {"300 K": [0.0038, 0.038, 0.38, 3.4], "600 K": [0.0022, 0.022, 0.22, 2.0], "900 K": [0.0016, 0.016, 0.16, 1.5]}, "conductivity_over_relaxation_time_by_axis_1e18_per_ohm_m_s": {"best conducting": {"300 K": [0.0086, 0.085, 0.85, 7.5], "600 K": [0.0048, 0.048, 0.47, 4.3], "900 K": [0.0033, 0.033, 0.32, 3.0]}, "second": {"300 K": [0.0024, 0.024, 0.24, 2.2], "600 K": [0.0016, 0.016, 0.16, 1.5], "900 K": [0.0012, 0.012, 0.12, 1.1]}, "third": {"300 K": [0.00039, 0.0039, 0.039, 0.38], "600 K": [0.00032, 0.0032, 0.032, 0.31], "900 K": [0.00027, 0.0027, 0.027, 0.27]}}, "fermi_level_below_the_valence_band_top_eV": {"300 K": [-0.18, -0.12, -0.06, 0.0], "600 K": [-0.42, -0.3, -0.18, -0.05], "900 K": [-0.66, -0.49, -0.31, -0.12]}, "conductivity_mass_in_electron_masses": {"300 K": [7.4, 7.4, 7.5, 8.3], "600 K": [13, 13, 13, 14], "900 K": [18, 18, 18, 19]}, "seebeck_mass_in_electron_masses": {"300 K": [8.5, 8.5, 8.4, 7.7], "600 K": [6.4, 6.4, 6.3, 6.0], "900 K": [5.3, 5.3, 5.2, 5.0]}, "highest_power_factor_over_relaxation_time_1e10_W_per_m_K2_s": {"300 K": 10, "600 K": 10, "900 K": 9.5}, "doping_at_that_power_factor_per_cm3": {"300 K": 9e+20, "600 K": 1e+21, "900 K": 1e+21}, "seebeck_coefficient_at_that_power_factor_microvolt_per_K": {"300 K": 189, "600 K": 226, "900 K": 254}, "gap_of_these_bands_eV": 7.1}, "ground_state": {"method": "r²SCAN", "program": "dft", "energy_above_hull_meV_per_atom": 97, "magnetic_order": "none"}, "notes_on_the_results": {"notes": ["The holes are so heavy that they may hop rather than move in bands, which the calculation assumes.", "The bands are r²SCAN's, corrected by a fit to HSE06's own levels at 37 k-points. Near the edges the fit misses a point that is left out of it by about 2 meV, on average.", "The bands have a gap of 7.10 eV, against a gap of 5.81 eV in r²SCAN with spin–orbit coupling.", "Within 0.3 eV of their top, the valence bands have maxima at the zone-boundary point k = (1, 0, 0) (one valley), at the zone-boundary point k = (1, 0, −0.5) (one valley, 0.01 eV lower) and at the zone-boundary point k = (1, 0, −0.5) (one valley, 0.14 eV lower). Here k is in the reciprocal axes of the conventional cell. Valleys with a barrier of under 15 meV between them count as one.", "The values without an axis are for grains of all orientations side by side. In so low a symmetry the axes are the conductivity's principal ones, which are found anew at each doping and temperature. It can conduct under 5% as well along the third as it does at best, so the coefficient there is of little use.", "The highest power factor is sought among the dopings of 10¹⁷ to 10²¹ per cm³ that give the coefficient the carriers' own sign, and leave the Fermi level within 0.5 eV of the gap. At 600 and 900 K it is still rising at one of those limits."]}, "run_times": {"this_property": ["r²SCAN+SOC single point with band energies, 6 runs (24 atoms, 3×3×3 k-mesh): from 6 s (bands at 5 k-points) to 2.1 min (bands at 100 k-points) on 16 vCPUs, summing to 5.2 min.", "Gaussian-process model of a hybrid's correction to the bands, 3 runs: 1 to 2 s each on 4 vCPUs (AMD EPYC), summing to 5 s.", "HSE06+SOC single point with band energies, 2 runs (24 atoms, 16 k-points, light settings): 68 s (bands at 12 k-points) and 3.2 min (bands at 18 k-points) on 16 vCPUs.", "BoltzTraP2, band interpolation and Boltzmann transport (24 atoms, 18 bands, 203 irreducible k-points): 4 s on 4 vCPUs (AMD EPYC).", "BoltzTraP2, band interpolation and search for valleys (24 atoms, 18 bands, 203 irreducible k-points): 1 s on 4 vCPUs (AMD EPYC).", "Together these used 2.6 vCPU-hours."]}}